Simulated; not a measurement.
{"formula": "CsNa2MnO4", "space_group": "I-42m", "property": "magnetic ordering temperature, exchange couplings and magnons", "method": {"name": "r²SCAN+U (U = 1.7 eV on Mn) fit to collinear orders' energies, with a classical Monte Carlo", "program": "The DFT code and UppASD 6.0.2", "known_error": "On oxides and fluorides with a U it was mostly too low, and came within a quarter of the measured ordering temperature for 7 of 9 in our first test but only 1 of 11 in a second, where it gave 0.1 to 2 times the measured one, and it was far too high for a ferromagnetic iodide."}, "notes": ["These values belong to the calculated collinear order, which may well not be the real one, and another order would have others.", "The couplings are from the energies of collinear orders, with the relaxed crystal held. 14 runs were made, in cells of up to 32 atoms. The k-meshes have 16 to 36 points.", "The model leaves out anisotropy, which can hold a collinear order against a small gain.", "The Curie–Weiss temperature is much rougher than an ordering temperature, and can have the wrong sign where couplings compete.", "A coupling's neighbours are the number of such pairs that an atom of its first site has, on average.", "With the same couplings, quantum spins S would have mean-field and Curie–Weiss temperatures (S + 1)/S times as large as these classical ones.", "With a U the couplings and magnons may still be too strong. Classical spins order too low, which can hide that in the temperature.", "The remaining notes are on the crystal's structure and ground state.", "In our tests on oxides, the gap in r²SCAN with a U missed measured ones by 0.5 eV on average, and was about as often too wide as too narrow.", "r²SCAN+U can choose the wrong magnetic order, or give one to a crystal that really has none."], "caution": "Some of these results are doubtful; see the notes after them.", "values": {"neel_temperature_K": null, "mean_field_temperature_K": null, "curie_weiss_temperature_K": -7.3, "model_keeps_the_order": false, "magnon_bandwidth_meV": null, "mean_spins_with_what_they_induce_μB": {"Mn": 2.0}, "chief_couplings": [{"pair": "Mn–Mn", "distance_Å": 5.65, "neighbours": 8, "spins": "half opposed", "J_meV": -0.13}, {"pair": "Mn–Mn", "distance_Å": 5.86, "neighbours": 4, "spins": "opposed", "J_meV": -0.18}, {"pair": "Mn–Mn", "distance_Å": 7.68, "neighbours": 2, "spins": "parallel", "J_meV": -0.03}, {"pair": "Mn–Mn", "distance_Å": 8.29, "neighbours": 4, "spins": "parallel", "J_meV": -0.01}]}, "structure": {"cell": {"a": 5.861, "c": 7.684}, "sites": [["Cs", "2a", 0, 0, 0], ["Na", "4d", 0, 0.5, 0.25], ["Mn", "2b", 0, 0, 0.5], ["O", "8i", 0.1662, 0.1662, 0.3708]], "relaxed_in": "r²SCAN+U (U = 1.7 eV on Mn)", "starting_structure": "a calculated one, made by putting other elements into a structure from the Materials Project or the Crystallography Open Database and relaxing it with the learned potential PET-OMat"}, "ground_state": {"method": "r²SCAN+U", "program": "dft", "energy_above_hull_meV_per_atom": 30, "magnetic_order": "antiferromagnetic"}, "notes_on_the_results": {"notes": ["They are fitted to E = −Σ J e·e over pairs of unit vectors, so a positive J favours parallel spins. There are 4 couplings, out to 8.3 Å, which take in those of longer bonds. The fit misses the energies by 0.00 meV per spin, where those energies span 1.3 meV per spin. One of the orders lies 0.06 meV per spin below the calculated order.", "All of one atom's couplings add up to: Mn +0.62 meV. In such a sum each counts as positive where it favours this order. In the model, parallel spins lie 1.3 meV per spin above this order, with the structure held.", "Cooled in UppASD, the model ends in a spiral or canted state, 0.06 meV per spin below this order. That gain is 16.9% of the cooled state's energy. In that state the Mn–Mn pairs at 5.65 Å that are opposed in this order have a mean cosine of 0.00, and the Mn–Mn pairs at 5.65 Å that are parallel in this order have a mean cosine of 0.00.", "In a classical Monte Carlo (UppASD) the cooled state orders at 1.7 K, against 2.9 K in mean field. Since that state isn't the collinear order that was calculated, neither of its temperatures is given as a value."]}, "run_times": {"this_property": ["r²SCAN+U single point, 14 runs (spin-polarised): from 17 s (16 atoms, 36 k-points) to 62 s (32 atoms, 16 k-points) on 4 vCPUs (Intel Xeon), summing to 8.5 min.", "UppASD, classical Heisenberg Monte Carlo temperature scan with the model's ground state (2 spins and 18 couplings per cell, supercells of some thousands of spins): 21 s on 16 vCPUs (AMD EPYC).", "Together these used 39 vCPU-minutes."]}}